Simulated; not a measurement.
{"property": "core-level binding energies and their shifts (XPS)", "surface": "hydroxylated monoclinic HfO₂(-111), with 2.3 terminal OH and 2.3 bridging OH per nm²", "species": "HNEtMe (ethylmethylamine), adsorbed whole. Its N is bonded to 1 Hf of the surface. It donates 1 hydrogen bond.", "structure_from": "r²SCAN+rVV10 in our DFT code relaxed it, after a search with a learned potential. It's the lowest structure found in which the adsorbate stays whole, and its reactions, which may lead lower, weren't searched for. In that functional it lies at -1.54 eV from the clean slab and the free adsorbate.", "series": ["Core levels after adsorption of the secondary amines on hydroxylated monoclinic HfO₂(-111), with 2.3 terminal OH and 2.3 bridging OH per nm², changing the alkyl groups", "Core levels after adsorption of HNEtMe on hydroxylated crystalline oxides, changing the oxide", "Core levels after adsorption of HNEtMe on the metals, nitrides and oxides that meet in selective deposition, changing the surface", "Core levels after adsorption of HNEtMe on monoclinic HfO₂(-111), changing how the surface is ended"], "slab": "The slab was cut from the bulk crystal, with 3 trilayers, of which the lowest is held. Water was split on it, at places that were sought with the learned potential PET-MAD and ranked in r²SCAN+rVV10. Its back has the same ending, which is held too. Here its cell has 21 H, 78 O, 36 Hf, 3 C and N in all, on 1.31 nm², which makes 0.76 of the added species per nm². A terminal OH can lean over to bridge two Hf at almost no change of energy, so an adsorbate can move it. On the like face of ZrO₂ every OH is bridging.", "definition": "A binding energy is the energy that takes one electron out of that atom's core shell, with the other electrons relaxed and the nuclei held, as in the main line of an X-ray photoelectron spectrum (XPS). It counts from the clean face's vacuum level, with the substrate's own lines held where they are on the clean face, as spectra are aligned in practice. A measured spectrum counts from the sample's Fermi level, and so lies several eV lower, so it's the distances between the lines here, the substrate's included, that compare with one. A shift is this line less the other, so that a positive one is a higher binding energy. Its initial-state part is the change in the depth of the shell's Kohn–Sham level without a hole, and its final-state part is the rest, which is negative where the hole is better screened. Satellites, multiplets and vibrations are left out.", "method": "Plane-wave PAW DFT in VASP 6.6.1, in r²SCAN, HSE06 and PBEsol, all on that one structure, with a cutoff of 450 eV, real-space projectors, Gaussian smearing of 0.05 eV, the Γ point, and the Coulomb kernel cut off across the vacuum. The PAW files are H, O, Hf_sv_GW, C and N_GW. Each energy is the difference of two self-consistent total energies, with and without the hole (ΔSCF). The hole is spherical and has no spin, and the rest of the core is frozen. The runs have no spin. The electron leaves the slab. Our own classical correction turns the thin slab, with a hole in every cell, into a thick solid with one hole. It treats the hole as a charge in a layered dielectric (after Komsa and Pasquarello, Phys. Rev. Lett. 110, 095505, 2013), whose permittivity is the slab's own answer to a field in r²SCAN. With a hole the bands' fillings are held, with few or no empty bands, so VASP's warnings of too few bands and of their order are expected. The energy is minimised until a step gains under 3 meV, or for at most 16 steps (twice, if those still gain over 30), in PBEsol from the ground state's orbitals, and then in each other functional from the last one's. That aims at the state which grows out of the ground state, though where the hole pulls an empty level down, electrons can drift into it. Charges are Bader's, from critic2, and count the hole's own. They're only a rough guide to a shift, since a hole makes its atom's basin swell, and the border between two atoms of one element moves easily. So a species' gain of Bader electrons overstates what the hole draws from the slab, most of all where its atom is bonded to the surface. A bond here is a distance within about 0.4 Å of the sum of two covalent radii.", "scale": "The calculation gives only differences, so each functional is made to match one measured line of each element, which no shift depends on: N 1s at 405.52 eV in NH3 gas (as given by Jana and Herbert, 2023); C 1s at 290.84 eV in CH4 gas (as given by Wang and Chong, 2025); Hf 4f7/2 at 14.2 eV from the Fermi level in hafnium (as given by the X-Ray Data Booklet), with HSE06 made to match r²SCAN on HfCl4 gas instead; O 1s at 539.9 eV in H2O gas (as given by Ozaki et al., 2016). ", "known_errors": "Our lab check was on OH, water and small molecules on oxides, half of them on TiO₂. r²SCAN missed 14 measured shifts between two lines of one element in one sample by 0.30 eV on average, or 11% of their mean size (HSE06 by 0.31 eV and PBEsol by 0.29 eV), and by 1.1 at most, and had the right sign in 14 of the 14 of 0.2 eV or more. It missed 4 distances between lines of unlike elements by 0.34 eV on average, or 0.16% (HSE06 by 0.26 eV and PBEsol by 0.53 eV), and by 0.5 at most. That met our own marks. It had no case like this one, with such a species on this sort of substrate, so these values' errors may be larger. A transition metal's own line in a compound is less sure: r²SCAN missed 6 measured shifts of Ti, Cr, Fe and Co between gases by 0.45 eV on average, or 18% (HSE06 by 0.30 eV). The scale of Hf is set in a metallic crystal, and carries over to other materials less well. On such scales r²SCAN's binding energies of gases were off from measurements by -0.1 to +0.1 eV for Sn, -1.2 to -0.3 eV for Ti, -1.1 to -0.3 eV for Cr, +0.3 to +0.4 eV for Fe and +0.2 to +0.9 eV for Co (at most 0.3%), and no other element was tested. A distance between such a line and another element's has that error too, and shifts between like compounds should be surer. On the molecules by which we chose the PAW files, r²SCAN's shifts differed on average from those of all-electron PySCF, whose whole core relaxes, by 0.04 eV for N (1%; 8 molecules; 0.02 eV in the final-state part alone), 0.05 eV for C (1%; 10 molecules; 0.03 eV in the final-state part alone), 0.04 eV for Hf (2%; 3 molecules; 0.25 eV in the final-state part alone) and 0.03 eV for O (2%; 8 molecules; 0.05 eV in the final-state part alone). In tests on a few insulators and semiconductors, a line moved by 0.03 eV on average and 0.16 at most with the holes twice as far apart, at the same coverage (21 holes, in PBEsol); by 0.03 eV on average and 0.10 at most with a thicker slab (9 holes, in PBEsol); by 0.01 eV on average and 0.08 at most with a finer k-mesh (15 holes, in PBEsol); by 0.03 eV on average and 0.13 at most with a cutoff of 600 eV and exact projectors (9 holes, in r²SCAN). Between our thin slabs of one compound, the distance of the substrate's own lines from each other varies by up to about 0.4 eV (0.7 in SrTiO₃). No shift of a surface species from a free molecule was checked against measurements, and such a one also has the error of the face's vacuum level. The lines are for this coverage, and include the field of the species in the other cells. In three PBEsol tests outside metals, a quarter of the coverage moved a line by 0.14 to 0.37 eV, or 14 to 27% of the species' change to the vacuum level. A line also depends on its structure: bonds 0.02 Å shorter moved one molecule's Hf 4f by 0.22 eV.", "substrate": {"about": "Its own lines are of a hole on one atom near the clean slab's middle, which is only 5 Å under its outermost atoms, moved by their initial-state shifts to the mean of that element's atoms there.", "binding_energy_eV": {"Hf 4f7/2": {"r²SCAN": 21.33, "HSE06": 21.31, "PBEsol": 20.97}, "O 1s": {"r²SCAN": 535.2, "HSE06": 535.2, "PBEsol": 535.35}}, "standard_deviation_of_those_atoms'_levels_in_r²SCAN_eV": {"Hf": 0.05, "O": 0.21}, "electronic_permittivity_in_the_slab's_middle_in_r²SCAN": 4.5, "change_of_the_vacuum_level_from_the_clean_face's_in_r²SCAN_eV": -0.45}, "lines": [{"line": "N 1s", "atom": "N1", "which_is": "N in HNEtMe, bonded to H and 2 C, and to Hf of the surface", "atoms_like_it_with_itself": 1, "bond_lengths_ang": {"H": [1.03], "C": [1.47, 1.48], "surface Hf": [2.44]}, "hydrogen_bonds": ["donated to O, 1.86 Å from the H"], "height_over_the_clean_face's_outermost_heavy_atom_ang": 0.6, "binding_energy_eV": {"r²SCAN": 404.32, "HSE06": 404.42, "PBEsol": 404.38}, "shifts": [{"from": "free HNEtMe's N bonded to H and 2 C", "eV": {"r²SCAN": -0.32, "HSE06": -0.23, "PBEsol": -0.36}, "initial-state_part_in_r²SCAN_eV": 1.34, "final-state_part_in_r²SCAN_eV": -1.66}], "in_r²SCAN": {"bader_charge_without_and_with_the_hole_e": [-1.24, -1.21], "species'_gain_of_bader_electrons_with_the_hole": 0.18, "correction_for_the_hole's_images_already_included_eV": 2.66}}, {"line": "C 1s", "atom": "C2", "which_is": "C in HNEtMe, bonded to 3 H and N", "atoms_like_it_with_itself": 1, "bond_lengths_ang": {"H": [1.09, 1.09, 1.1], "N": [1.47]}, "height_over_the_clean_face's_outermost_heavy_atom_ang": 1.3, "binding_energy_eV": {"r²SCAN": 290.57, "HSE06": 290.61, "PBEsol": 290.52}, "shifts": [{"from": "free HNEtMe's C bonded to 3 H and N", "eV": {"r²SCAN": -0.74, "HSE06": -0.71, "PBEsol": -0.8}, "initial-state_part_in_r²SCAN_eV": 0.58, "final-state_part_in_r²SCAN_eV": -1.32}], "in_r²SCAN": {"bader_charge_without_and_with_the_hole_e": [0.34, -0.76], "species'_gain_of_bader_electrons_with_the_hole": 0.12, "correction_for_the_hole's_images_already_included_eV": 2.75}}, {"line": "C 1s", "atom": "C3", "which_is": "C in HNEtMe, bonded to 2 H, N and C", "atoms_like_it_with_itself": 1, "bond_lengths_ang": {"H": [1.09, 1.1], "N": [1.48], "C": [1.51]}, "height_over_the_clean_face's_outermost_heavy_atom_ang": 1.5, "binding_energy_eV": {"r²SCAN": 290.87, "HSE06": 290.93, "PBEsol": 290.84}, "shifts": [{"from": "free HNEtMe's C bonded to 2 H, N and C", "eV": {"r²SCAN": -0.45, "HSE06": -0.41, "PBEsol": -0.52}, "initial-state_part_in_r²SCAN_eV": 0.84, "final-state_part_in_r²SCAN_eV": -1.29}], "in_r²SCAN": {"bader_charge_without_and_with_the_hole_e": [0.41, -0.74], "species'_gain_of_bader_electrons_with_the_hole": 0.12, "correction_for_the_hole's_images_already_included_eV": 2.77}}, {"line": "C 1s", "atom": "C4", "which_is": "C in HNEtMe, bonded to 3 H and C", "atoms_like_it_with_itself": 1, "bond_lengths_ang": {"H": [1.09, 1.09, 1.09], "C": [1.51]}, "height_over_the_clean_face's_outermost_heavy_atom_ang": 1.9, "binding_energy_eV": {"r²SCAN": 289.96, "HSE06": 289.98, "PBEsol": 289.92}, "shifts": [{"from": "free HNEtMe's C bonded to 3 H and C", "eV": {"r²SCAN": -0.63, "HSE06": -0.62, "PBEsol": -0.7}, "initial-state_part_in_r²SCAN_eV": 0.5, "final-state_part_in_r²SCAN_eV": -1.13}], "in_r²SCAN": {"bader_charge_without_and_with_the_hole_e": [-0.07, -1.12], "species'_gain_of_bader_electrons_with_the_hole": 0.09, "correction_for_the_hole's_images_already_included_eV": 2.85}}, {"line": "Hf 4f7/2", "atom": "Hf5", "which_is": "surface Hf bonded to 6 O, and to N of the species", "atoms_like_it_with_itself": 1, "bond_lengths_ang": {"O": [2.09, 2.13, 2.13, 2.15, 2.17, 2.26], "species N": [2.44]}, "height_over_the_clean_face's_outermost_heavy_atom_ang": -1.8, "binding_energy_eV": {"r²SCAN": 21.47, "HSE06": 21.46, "PBEsol": 21.1}, "shifts": [{"from": "the substrate's own line", "eV": {"r²SCAN": 0.14, "HSE06": 0.16, "PBEsol": 0.13}, "initial-state_part_in_r²SCAN_eV": 0.11, "final-state_part_in_r²SCAN_eV": 0.03}], "in_r²SCAN": {"bader_charge_without_and_with_the_hole_e": [2.65, 2.77], "correction_for_the_hole's_images_already_included_eV": 2.33}}], "agreement_of_the_functionals": {"shifts_whose_sign_they_agree_on": 5, "shifts_whose_sign_they_disagree_on": 0, "their_mean_span": "0.09 eV, or 19% of the shifts' mean size"}, "clean_face's_top_atoms'_binding_energies_in_r²SCAN_eV": ["Hf bonded to 7 O, 1.9 Å deep: 21.28", "Hf bonded to 7 O, 2.2 Å deep: 21.59", "Hf bonded to 6 O, 1.9 Å deep: 21.52"], "structure": {"about": "In Å, with z along the outward normal. The atoms with lines are numbered, and the rest of the species and the slab's nearest atoms follow.", "cell_ang": [[11.87, 0.0, 0.0], [-4.945, 11.033, 0.0], [0.0, 0.0, 24.0]], "atoms": ["N1 0.00 0.00 0.00", "C2 0.25 1.26 0.73", "C3 -0.64 -1.00 0.89", "C4 -2.05 -0.65 1.31", "Hf5 -0.56 0.22 -2.37", "H -2.45 -1.45 1.93", "H -2.70 -0.53 0.45", "H -2.07 0.27 1.90", "H 0.00 -1.14 1.77", "H -0.64 -1.96 0.35", "H 0.93 -0.41 -0.18", "H 0.71 1.06 1.70", "H 0.90 1.89 0.13", "H -0.68 1.80 0.90", "O 2.31 -1.57 -0.58", "O -0.49 -0.02 -4.44", "H -2.57 1.97 -0.06", "O 1.49 0.79 -2.35", "O -1.82 -1.40 -1.79", "O 0.56 -1.60 -2.52", "O -0.99 2.30 -1.92", "H -4.12 0.49 -0.86", "O 1.66 3.42 -1.25", "O -2.61 0.66 -3.20", "H 3.15 -1.62 -0.11", "O -4.63 -0.28 -1.24", "H 1.50 -3.23 -0.84", "H 2.18 4.18 -0.86", "O -3.36 2.03 -0.61", "Hf -0.70 -3.21 -2.32", "Hf 2.56 -1.05 -2.57", "O 0.98 -3.97 -1.23", "Hf -3.58 -1.32 -2.84", "Hf -2.25 0.79 -5.31", "Hf -3.05 2.62 -2.54", "Hf -0.03 4.16 -2.32", "Hf 2.70 2.37 -2.84"]}, "run_times": ["the ground state of a slab in VASP, in PBEsol and then r²SCAN and then HSE06, with its answer to a field (139 atoms): 3,080 s on 16 vCPUs (AMD EPYC).", "a core hole of a slab in VASP, in PBEsol and then r²SCAN and then HSE06, 5 runs (139 atoms): 1,954 to 2,728 s each on 16 vCPUs (AMD EPYC, Intel Xeon)."]}